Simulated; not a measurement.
{"step": "SiCl(CH3)3* → SiCl(CH3)2* + CH3*", "face": "Cu(111)", "about": "Part of a network of reactions for the thermal atomic layer deposition of Cu on itself. The slab was cut from the crystal at rev-vdW-DF2's lattice (a = 3.608 Å), and is 6.2 Å thick, with its lowest 50% of atoms held. In rev-vdW-DF2's tests of this slab with Cl, CO and an adatom, a finer k-mesh than the energies' moved an energy of adsorption by up to 0.02 eV (1.4%), a wider cell (where the site was the same) by 0.03 eV (2.2%), and more held layers by 0.04 eV (3.0%), where the percentages are of those energies' mean size.", "method": "Plane-wave PAW DFT in our DFT code. rev-vdW-DF2 made the structures and vibrations, from starts that learned potentials proposed, and r²SCAN+rVV10, optB88-vdW and RPBE are single points on those structures. optB88-vdW is close kin to rev-vdW-DF2, so their agreement shows little, and RPBE has no dispersion, so it binds large fragments too weakly. A star marks what is adsorbed. Each fragment is alone in its cell on a clean face, where a film that grows is crowded and rough. Energies are electronic, with no zero-point energy unless they say so. The slab is Cu64, with its lowest 32 atoms held, in a cell of 0.90 nm² by 25 Å, with a dipole correction. Its k-mesh is 2×2 shifted for structures and 4×4 shifted for energies, which are extrapolated from a Gaussian smearing of 0.2 eV. Each energy had a search for lower electronic states. rev-vdW-DF2's also tested for a magnet, and the other methods have spin only where it found one. Wavenumbers are with the slab held still, so by the reduced mass the stretch of a bond to one of its atoms is too low, by up to about half where that atom is much the lighter. Reactants and products are each at their lowest found, and apart, from runs that aren't among those timed here. For a metal complex that any cycle doses, a whole silane, H2, O2, O3 and N2O, that is only among the forms in which it lands from the gas. Free molecules and solids were relaxed in rev-vdW-DF2 too, in cells and meshes of their own, and each method has one cutoff for them and the slab. Atoms count as bonded within 1.22 times the sum of their covalent radii plus 0.1 Å, and hollows of different stacking aren't told apart.", "search": "The learned potential PET-MAD began 36 scans and 80 guesses with the bonds half made, and refined the lowest. Another learned potential climbed from 32 copies of the lowest tops. DFT tried 4 of the lowest paths, and a lower one may exist. Moves between sites and conformers are taken to be faster than the step. One calculator jumped between all these structures, which is the likely cause of any warning on its trajectory's energy.", "known_errors": ["Against 15 barriers of small molecules on Ru, Rh, Ir and NiAl, derived from measurements (three are those of functionals that match molecular beams, one of them RPBE), the mean absolute error was 0.41 eV (46% of the mean size) in rev-vdW-DF2, 0.50 (55%) in r²SCAN+rVV10, 0.35 (39%) in optB88-vdW and 0.16 (18%) in RPBE. On average rev-vdW-DF2 put the 7 from the gas 0.56 eV (77%) too low, the 5 splittings on the surface 0.29 eV (31%) too low and the 3 recombinations 0.28 eV (22%) too high. In rev-vdW-DF2, 29 differences between them of over 0.2 eV (0.87 on average) were 58% off, and 86% had the right sign. So rev-vdW-DF2 missed our pass mark (0.2 eV and 25%, with differences under 50% off and 85% right in sign). RPBE met it. Trends between faces are barely tested. No measured case had a halogen, a precursor or a large ligand, or was on Mo or a silicide.", "A random 162 steps were searched again on PET-MAD alone, about three times as hard and from another seed. In rev-vdW-DF2 its top was over 0.1 eV lower (about 14% of a typical barrier) in 24, and that much higher in 11. Only 10 of the lower ones were converged saddles that lead to the products, and those were at most 0.5 eV lower.", "As a test of the program alone, VASP made r²SCAN+rVV10 single points on the same structures for 1099 steps of smaller fragments without spin. Its barriers differed from our DFT code's by a mean 0.004 eV (0.6% of their mean size), and by at most 0.03."], "outcome": "On the lowest proposed path DFT couldn't converge this step's saddle, so the barrier is only an estimate, which may be too high or too low. The top is no stationary point: DFT relaxed it with its reacting coordinates held where PET-MAD's path was highest, and with springs on any other bond within the adsorbate that was about to part. Its distances from the slab were held too, as a first relaxation slid away from that point or was otherwise unsound. ", "reaction_energy_eV": {"rev-vdW-DF2": 0.53, "r²SCAN+rVV10": 0.25, "optB88-vdW": 0.67, "RPBE": 1.08, "range": "0.83 eV, 131% of their mean size (0.42 eV without RPBE)", "signs": "agree"}, "in_rev-vdW-DF2": {"apart": {"SiCl(CH3)3*": "no bond to the slab", "CH3*": "C to 3 Cu", "SiCl(CH3)2*": "Si to 2 Cu; Cl to 1 Cu"}, "at_the_top": {"bonds_to_the_slab_Å": {"Si5–Cu(s)": [2.29, 2.69], "C6–Cu(s)": [2.12], "Cl14–Cu(s)": [2.53]}, "own_bonds_Å": {"C1–Si5": 1.9, "Si5–C10": 1.93, "Si5–Cl14": 2.26}, "bader_charge_e": -0.33, "bader_charges_e": {"C1": -0.71, "Si5": 1.93, "C6": -0.32, "C10": -0.66, "Cl14": -0.68}, "work_function_eV": {"clean": 5.02, "with_it": 4.33}, "d_band_centre_of_the_bonded_atoms_when_clean_eV": -2.44, "largest_move_of_a_slab_atom_Å": 0.45, "wavenumbers_cm-1": "19i 24 69 73 114 132 137 159 171 186 236 267 283 309 332 345 587 635 643 664 715 757 797 816 1186 1214 1235 1363 1374 1393 1397 1410 1412 2717 2880 2939 2953 2959 3004 3034 3046 3048"}}, "notes": ["SiCl(CH3)3* is taken as it lands from the gas, with no full bond from its Si to the slab. A form with one may be much lower, and may be the one in which it lands on another face.", "In RPBE the reactant lies above the free molecule at this structure, so that method's rates here mean little."], "run_times": ["a search for a fragment's poses with the learned potential PET-MAD (78 atoms): 723 s on 16 vCPUs (Intel Xeon).", "a search for a step's saddles with the learned potential PET-MAD (78 atoms): 8,183 s on 16 vCPUs (Intel Xeon).", "rev-vdW-DF2 search for a saddle and its ends in our DFT code, with the learned potential PET-MAD choosing the steps (78 atoms): 12,617 s on 16 vCPUs (Intel Xeon).", "rev-vdW-DF2 relaxation of a slab in our DFT code (64 atoms): 33 s on 16 vCPUs (AMD EPYC).", "rev-vdW-DF2 single point on a slab in our DFT code, with a search for lower electronic states, 3 runs (64 to 78 atoms): 22 to 809 s each on 16 vCPUs (AMD EPYC, Intel Xeon).", "r²SCAN+rVV10 single point on a slab in our DFT code, with a search for lower electronic states, 2 runs (64 to 78 atoms): 210 to 222 s each on 16 vCPUs (AMD EPYC).", "optB88-vdW single point on a slab in our DFT code, with a search for lower electronic states, 2 runs (64 to 78 atoms): 73 to 105 s each on 16 vCPUs (Intel Xeon).", "RPBE single point on a slab in our DFT code, with a search for lower electronic states, 2 runs (64 to 78 atoms): 50 to 163 s each on 16 vCPUs (AMD EPYC, Intel Xeon).", "searches for saddles and their ends with a learned potential, and not DFT (78 atoms): 26 s on one shared H100.", "rev-vdW-DF2 relaxation of a held top in our DFT code, with the learned potential PET-MAD choosing the steps (78 atoms): 141 s on 16 vCPUs (Intel Xeon).", "rev-vdW-DF2 force constants of an adsorbate by finite differences in our DFT code, 3 runs (78 atoms): 359 to 966 s each on 16 vCPUs (AMD EPYC, Intel Xeon)."]}